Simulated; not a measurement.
{"formula": "HfNiIrAl", "space_group": "F-43m", "property": "surface energy and work function", "of": {"face": "(1 1 1)", "terminations": ["half a plane of Ni, with Hf at 0.89 Å beneath it as cut", "half a plane of Ni, with Al at 0.89 Å beneath it as cut"]}, "method": {"name": "r²SCAN on a slab", "program": "dft", "known_error": "In our r²SCAN tests on four faces of Fe and Ni, work functions were 0.25 to 1.0 eV too low, and Fe's mean surface energy matched measurement; other magnets' are untested."}, "notes": ["The slab was started in the crystal's magnetic order, and no other was tried at the face.", "The surface stress is rough: in our test on one face of a metal, it went from 0.8 to 1.9 N/m with the mesh and the thickness.", "The moments are sizes, for each element's outermost atoms, however deep those lie. Each is within a sphere whose radius is about 0.4 of its atom's shortest bond, so a change in that bond at the face changes the value by that alone.", "The cut leaves half of one plane on each side, and a face that ends in a whole plane can have very different values.", "The cut breaks 18.1 Hf–Al (3.10 Å), 18.1 Ni–Ir (3.10 Å), 12.0 Hf–Ni (2.68 Å), 12.0 Ni–Al (2.68 Å), 6.0 Hf–Ir (2.68 Å) and 6.0 Ir–Al (2.68 Å) bonds per nm², for the two new faces together.", "The slab's two sides differ, so its energy and stress are their means, and any pair of numbers is in the order of the terminations.", "The slab is bare and stoichiometric. A learned potential (PET-OMat) chose its cut and starting positions, from which r²SCAN relaxed it, with its middle held. A reconstruction may have been missed, and no other thickness was tried.", "The values leave out spin–orbit coupling.", "The remaining notes are on the crystal's structure and ground state.", "r²SCAN can give a metal moments that are too large, or that the real one lacks, and can choose the wrong order."], "values": {"mean_surface_energy_J_per_m2": 2.06, "work_function_eV": [3.57, 4.46], "mean_tensile_surface_stress_averaged_over_directions_N_per_m": 2.6, "outer_atoms_move_out_from_slab_middle_A": [{"Ni": -0.51}, {"Ni": -0.42}], "moment_within_spheres_of_topmost_atoms_μB": [{"Ni": 0.1}, {"Ni": 0.14}], "their_moment_within_spheres_in_the_crystal_μB": [{"Ni": 0.67}, {"Ni": 0.67}]}, "structure": {"cell": {"a": 6.195}, "sites": [["Hf", "4a", 0, 0, 0], ["Ni", "4c", 0.25, 0.25, 0.25], ["Ir", "4d", 0.75, 0.75, 0.75], ["Al", "4b", 0.5, 0.5, 0.5]], "relaxed_in": "r²SCAN", "starting_structure": "a calculated one from the Alexandria database", "slab": {"atoms": 32, "thickness_A": 14.3, "surface_cell": {"a": 4.38, "b": 7.59, "gamma": 90.0}}}, "ground_state": {"method": "r²SCAN", "program": "dft", "energy_above_hull_meV_per_atom": 9, "magnetic_order": "antiferromagnetic"}, "notes_on_the_results": {"notes": ["Another cut of this face gives 2.12 J/m², as the mean of its two sides.", "The remaining notes are on the crystal's structure and ground state.", "Spin–orbit coupling takes the ground state's density of states at the Fermi level from 0.05 to 0.10 per eV per atom."]}, "run_times": {"this_property": ["The learned potential PET-OMat, first guess at the structure, which DFT may not use (8 atoms): 9 s on 4 vCPUs (AMD EPYC).", "The learned potential PET-OMat, screening and relaxations of candidate slabs, 3 runs (at most 96 atoms): from 37 s (1 face) to 86 s (8 faces) on 16 vCPUs (AMD EPYC), summing to 2.8 min.", "r²SCAN relaxation in a fixed cell, 10 runs (spin-polarised, cell with vacuum): from 31 s (16 atoms, 81 k-points, 4 steps) to 8.9 min (32 atoms, 45 k-points, 6 steps) on 16 vCPUs (Intel Xeon), summing to 33 min.", "r²SCAN single point, 9 runs (spin-polarised): from 45 s (16 atoms, 169 k-points, cell with vacuum) to 7.2 min (32 atoms, 104 k-points, cell with vacuum) on 16 vCPUs (Intel Xeon), summing to 33 min.", "Together these used 18 vCPU-hours.", "These runs were for 5 cuts of its faces together."]}}